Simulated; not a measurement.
{"formula": "Sr2BiMnS5", "space_group": "Cmc2_1", "property": "band gap", "method": {"name": "HSE06, without phonons or spin–orbit coupling, but for the values that name the coupling", "program": "dft", "known_error": "In our tests on 44 magnetic insulators of 3d metals, HSE06 missed the measured gap, mostly an edge of absorption, by 0.7 eV on average, and was usually too wide."}, "notes": ["Whether the gap is direct is judged in the zone of the magnetic cell, which is twice as large as the crystal's primitive cell and folds its bands.", "HSE06 can hold up moments and open a false gap in a compound that is really a metal, as many with one d electron or a mixed valence are.", "That is with the moments along c, and is only an estimate, since a magnet's band edges may be other states in the two methods.", "The remaining notes are on the crystal's structure and ground state.", "r²SCAN can choose the wrong magnetic order, or give one to a crystal that really has none."], "caution": "The crystal's structure or ground state is in some doubt; see the notes after the results.", "values": {"band_gap_eV": 0.68, "gap_type": "indirect", "least_direct_gap_eV": 0.84, "band_gap_with_spin_orbit_eV": 0.67}, "structure": {"cell": {"a": 4.078, "b": 17.623, "c": 12.316}, "sites": [["Sr", "4a", 0, 0.1162, 0], ["Sr", "4a", 0, 0.1253, 0.3491], ["Bi", "4a", 0, 0.1978, 0.6526], ["Mn", "4a", 0, 0.4538, 0.2583], ["S", "4a", 0, 0.0152, 0.6784], ["S", "4a", 0, 0.2942, 1.0001], ["S", "4a", 0, 0.3278, 0.3187], ["S", "4a", 0, 0.3436, 0.6739], ["S", "4a", 0, 0.4948, 0.9222]], "relaxed_in": "r²SCAN", "starting_structure": "a calculated one from the Alexandria database"}, "ground_state": {"method": "r²SCAN", "program": "dft", "energy_above_hull_meV_per_atom": 50, "band_gap_eV": 0.19, "band_gap_with_spin_orbit_eV": 0.18, "magnetic_order": "antiferromagnetic"}, "notes_on_the_results": {"notes": ["The gap with spin–orbit coupling is HSE06's, less the 0.01 eV that the coupling takes from the gap in r²SCAN on this structure.", "The coupling changes the ground state's gap, and its direct gaps on average, by so little that the bands are taken not to be inverted by it.", "The remaining notes are on the crystal's structure and ground state.", "Against the structure on which the magnetic orders were first compared, the lowest one's relaxation shifts atoms by up to 0.09 Å.", "The ground state's band edges weren't searched for again with spin–orbit coupling, so its gap with that may be too wide."]}, "run_times": {"this_property": ["HSE06 single point with band energies, 3 runs (36 atoms, 8 k-points, spin-polarised): from 3.9 min (bands at 6 k-points) to 5.5 min (bands at 11 k-points) on 32 vCPUs (AMD EPYC), summing to 14 min.", "PBEsol+U single point, 2 runs (36 atoms, 4 k-points, spin-polarised): 25 to 29 s each on 4 vCPUs (AMD EPYC).", "PBEsol+U search for the lowest filling of the orbitals (36 atoms, 4 k-points, spin-polarised, light settings): 25 s on 4 vCPUs (AMD EPYC).", "HSE06 single point with band energies (36 atoms, 8 k-points, bands at 6 k-points, spin-polarised): 16 min on 32 vCPUs (AMD EPYC).", "Together these used 16 vCPU-hours."]}}